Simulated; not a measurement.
{"formula": "ZrO2", "space_group": "P4_2/nmc", "property": "relaxed structure and ground state", "method": {"name": "B3LYP", "program": "dft", "in_general": "The crystal is relaxed with density functional theory in a plane-wave PAW code, using B3LYP, a hybrid functional that was fitted to molecules, with a fifth of exact exchange, with spin. DFT starts from a learned potential's guess (PET-MAD or PET-OMat) where that lies near the starting structure, and from the starting structure too where the guess goes far. A few collinear magnetic orders are tried wherever a moment survives, and the relaxation keeps the starting symmetry unless such an order lowers it. All this is at 0 K, for perfectly ordered crystals, without zero-point energy, spin–orbit coupling, a Hubbard U or long-range dispersion forces. Here r²SCAN relaxes each crystal first and searches its magnetic orders. B3LYP then relaxes it again on a coarser k-mesh, and its energy is corrected to the usual mesh by the change that r²SCAN shows between the two. In HSE06, where we tested it, that leaves an error of about 2 meV per atom in an insulator, and up to 20 in a metal. Where both functionals give a crystal no moments and a gap of over 0.15 eV, and r²SCAN shows that the coarser mesh displaces its structure, that is corrected in the same way."}, "values": {"volume_Å3_per_atom": 11.56, "density_g_per_cm3": 5.9, "formation_energy_eV_per_atom": -3.729, "band_gap_eV": 6.0, "least_direct_gap_eV": 6.07, "magnetic_order": "none"}, "structure": {"origin_choice": 2, "cell": {"a": 3.621, "c": 5.287}, "sites": [["Zr", "2a", 0.75, 0.25, 0.75], ["O", "4d", 0.25, 0.25, 0.0581]], "relaxed_in": "B3LYP", "starting_structure": "a calculated one from the Materials Project", "before_relaxation": {"space_group": "P4_2/nmc", "origin_choice": 2, "cell": {"a": 3.6, "c": 5.225}, "sites": [["Zr", "2a", 0.75, 0.25, 0.75], ["O", "4d", 0.25, 0.25, 0.0518]]}}, "notes_on_the_results": {"notes": ["Relaxed ZrO₂: space group P4_2/nmc, 6 atoms in the primitive cell, 11.56 Å³ per atom, 5.90 g/cm³", "Neighbours: Zr has 8 O (4 at 2.08 and 4 at 2.44 Å). O has 4 Zr (2 at 2.08 and 2 at 2.44 Å, the nearest two 121° apart). The shortest Zr–Zr distance is 3.62 Å.", "Formation energy: −3.729 eV per atom, from hcp Zr (space group P6_3/mmc) and O₂ molecules.", "Magnetism: no moments.", "r²SCAN had relaxed the crystal to 11.30 Å³ per atom.", "Band gap (B3LYP): 6.00 eV, indirect, from Z to Γ. The least direct gap is 6.07 eV, at Γ. On this structure r²SCAN's gap is 4.58 eV, from a point near k = (0.24, 0.24, 0) to Γ, and its least direct gap is 4.68 eV. Here k is in the reciprocal axes of the conventional cell."]}, "run_times": {"this_calculation": ["r²SCAN single point, 4 runs (6 atoms): from 1 s (75 k-points) to 6 s (150 k-points, spin-polarised) on 4 vCPUs, summing to 12 s.", "r²SCAN relaxation (6 atoms, 150 k-points, 6 steps): 12 s on 4 vCPUs (Intel Xeon).", "B3LYP relaxation (6 atoms, 75 k-points, 6 steps): 26 s on 16 vCPUs (AMD EPYC).", "r²SCAN single point with band energies, 2 runs (6 atoms, 150 k-points): 4 s (bands at 10 k-points) and 8 s (bands at 98 k-points) on 4 vCPUs.", "B3LYP single point with band energies (6 atoms, 72 k-points, bands at 2 k-points): 8 s on 16 vCPUs (Intel Xeon).", "Together these used 11 vCPU-minutes."]}}